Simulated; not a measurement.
{"formula": "BaCu5Si2", "space_group": "Immm", "property": "Bader charges", "method": {"name": "r²SCAN, with Bader's analysis of the density", "program": "our DFT code", "known_error": "In our tests on over 100 crystals, our DFT code's and VASP's mean charges of an element differed by 0.01 e in the median, and by about 0.3 e at most, in perchlorates, where our DFT code's match a calculation with all the electrons."}, "notes": ["A Bader charge is not an oxidation state: in a salt it's usually smaller, and in an alloy it also counts how the atoms share the space.", "Our own script averages the atoms' charges, and gives any maximum of the density on a bond between two like atoms of a non-metal or metalloid to those atoms.", "Electrons between the atoms, as in an electride, count as an atom's unless the density has a maximum there."], "values": {"mean_charges_e": {"Ba": 1.26, "Cu": -0.18, "Si": -0.19}, "mean_basin_volumes_Å3": {"Ba": 25.7, "Cu": 16.0, "Si": 16.4}}, "structure": {"cell": {"a": 4.055, "b": 6.799, "c": 10.04}, "sites": [["Ba", "2a", 0, 0, 0], ["Cu", "2d", 0.5, 0, 0.5], ["Cu", "8l", 0, 0.1784, 0.3171], ["Si", "4j", 0.5, 0, 0.2701]], "relaxed_in": "r²SCAN", "starting_structure": "a calculated one from the Alexandria database"}, "ground_state": {"method": "r²SCAN", "program": "our DFT code", "energy_above_hull_meV_per_atom": 89, "magnetic_order": "none"}, "run_times": {"this_property": ["Our DFT code, r²SCAN single point with Bader charges (8 atoms, 640 k-points): 40 s on 4 vCPUs (AMD EPYC)."]}}